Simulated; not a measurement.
{"material": "amorphous Ti₀.₈B₀.₂O₁.₆₃N₀.₁₈ on SiGe", "family": "amorphous insulators on silicon, germanium and other cubic channels", "design": {"channel": "SiGe", "host": "Ti", "guest": "B", "share": 0.2, "nitrogen": 0.1}, "what": "one periodic stack of amorphous Ti₀.₈B₀.₂O₁.₆₃N₀.₁₈ and SiGe(001), with two interfaces", "formula": "Ti36B9Ge44N9O88Si44", "method": "A stack is periodic, with two abrupt interfaces on SiGe(001), and has no native oxide, interlayer, hydrogen or fixed charge. The insulator has just enough extra anions to take the electrons of the faces' cut bonds. The channel is an unstrained, ordered cell of eight atoms, and not a random alloy. The insulator was melted and quenched between the faces by the learned potential PET-MAD, with every mass set to 25 u, under restraints that keep the channel whole, its back bonds free of anions, the anions apart and the film unpolarised. Then r²SCAN relaxed it for up to about eight steps at one k-point, with the channel's inner planes held, and lined up the two sides by the potentials at their atoms. The insulator's edges are medians over 6 cells of the glass alone, which PET-MAD quenched and r²SCAN relaxed. They are from PBE0 with 1/ε∞ of exact exchange, in one snapshot of PET-MAD's zero-point and 300 K vibrations. The channel's edges are HSE06's at r²SCAN's lattice, with the valence edge raised as spin–orbit coupling raises r²SCAN's. The code is our DFT code, but for the channel's lattice and spin–orbit shift and the glass's ε∞, which are VASP's.", "check_against_measurements": {"summary": "This method failed its check, against internal photoemission from one group on 12 channels and photoemission from seven groups on silicon. Between channels, a change in the insulator's conduction edge over the channel's valence edge was 0.68 eV off (root mean square), where 0.5 was allowed and predicting no change gives 0.70. A change of insulator was 0.69 eV off for electrons, against 0.64, and 0.87 for holes, against 0.92. Without silica, both were about twice as far off as predicting no change. Against internal photoemission, the conduction edges of insulators other than silica lay 0.5 eV too low on silicon, on average, and 0.5 eV too high on germanium. Barriers for holes were 0.7 eV too high on average, and Al₂O₃'s and HfO₂'s on silicon 0.9 to 2.3 eV too high. Nine of the alloy channels weren't compared, SiGe among them. The channel's gap, which the barrier for electrons subtracts, is unchecked, as are the density, the permittivity and the bonds.", "properties": {}}, "caveats": ["The potential feels no long-range field, and it sets where the ions near the interface end up, and so the interface's dipole. Melting eight pairs again in r²SCAN moved their mean barriers by up to 0.7 eV, and the standard errors leave that out.", "A stack has a gap if r²SCAN gives it over 0.3 eV at its one k-point. The others are averaged in, and the mean is unsound if they are the majority.", "By our own rule, a cell is partly crystallised if its cations' strongest Bragg peak is over half a perfect crystal's. Glassy ones have 0.15 to 0.4 of it, and some lie between.", "The hybrid's gaps of these glasses can miss those of real films by about 2 eV either way. Silica's is 9.9 eV against a measured 8.9 (Afanas'ev and Stesmans, 2000)."], "this_stack": {"electron_barrier_ev": 0.488, "hole_barrier_ev": 2.856, "r2scan_gap_at_one_k_point_ev": 0.667}, "mean_of_all_stacks": {"electron_barrier_ev": null, "hole_barrier_ev": null, "percent_with_a_gap": 40.0}, "partly_crystallised": false, "strongest_bragg_peak_of_the_cations": 0.143, "mean_atom_of_the_channel_faces": {"bonds_to_insulator_anions": 2.0, "bonds_to_insulator_cations": 0.062, "bonds_along_the_face": 0.0, "share_with_under_four_bonds": 0.0}, "largest_force_left_ev_angstrom": 0.13, "quench_ps": 14.1, "structure_from_learned_potential": {"lattice_angstrom": [[11.106, 0.0, 0.0], [0.0, 11.106, 0.0], [0.0, 0.0, 31.019]], "sites_fractional": [["Si", 0.0023, 0.0001, 0.4406], ["Ge", 0.2052, 0.2095, 0.4469], ["Si", 0.9613, 0.4816, 0.4498], ["Ge", 0.2673, 0.7496, 0.4592], ["Si", 0.4664, 0.9788, 0.4517], ["Ge", 0.7645, 0.2679, 0.4397], ["Si", 0.5158, 0.4897, 0.4495], ["Ge", 0.803, 0.8102, 0.4444], ["Si", 0.1115, 0.3772, 0.4074], ["Ge", 0.3708, 0.119, 0.4033], ["Si", 0.1257, 0.8618, 0.4051], ["Ge", 0.3831, 0.6174, 0.4084], ["Si", 0.6183, 0.3743, 0.3982], ["Ge", 0.8804, 0.1235, 0.3974], ["Si", 0.6224, 0.8865, 0.4074], ["Ge", 0.8785, 0.631, 0.4027], ["Si", 0.0052, 0.2541, 0.3573], ["Ge", 0.2442, 0.9933, 0.3586], ["Si", 0.0057, 0.7471, 0.3578], ["Ge", 0.2467, 0.499, 0.3622], ["Si", 0.4967, 0.2444, 0.358], ["Ge", 0.742, 0.0012, 0.3577], ["Si", 0.5052, 0.7497, 0.3619], ["Ge", 0.7459, 0.5054, 0.3576], ["Si", 0.1223, 0.125, 0.3133], ["Ge", 0.3778, 0.375, 0.3133], ["Si", 0.1223, 0.625, 0.3133], ["Ge", 0.3778, 0.875, 0.3133], ["Si", 0.6223, 0.125, 0.3133], ["Ge", 0.8778, 0.375, 0.3133], ["Si", 0.6223, 0.625, 0.3133], ["Ge", 0.8778, 0.875, 0.3133], ["Si", 0.0027, 0.0, 0.2685], ["Ge", 0.2472, 0.25, 0.2685], ["Si", 0.0027, 0.5, 0.2685], ["Ge", 0.2472, 0.75, 0.2685], ["Si", 0.5027, 0.0, 0.2685], ["Ge", 0.7472, 0.25, 0.2685], ["Si", 0.5027, 0.5, 0.2685], ["Ge", 0.7472, 0.75, 0.2685], ["Si", 0.1223, 0.375, 0.2238], ["Ge", 0.3778, 0.125, 0.2238], ["Si", 0.1223, 0.875, 0.2238], ["Ge", 0.3778, 0.625, 0.2238], ["Si", 0.6223, 0.375, 0.2238], ["Ge", 0.8778, 0.125, 0.2238], ["Si", 0.6223, 0.875, 0.2238], ["Ge", 0.8778, 0.625, 0.2238], ["Si", 0.0027, 0.25, 0.179], ["Ge", 0.2472, 0.0, 0.179], ["Si", 0.0027, 0.75, 0.179], ["Ge", 0.2472, 0.5, 0.179], ["Si", 0.5027, 0.25, 0.179], ["Ge", 0.7472, 0.0, 0.179], ["Si", 0.5027, 0.75, 0.179], ["Ge", 0.7472, 0.5, 0.179], ["Si", 0.1223, 0.125, 0.1343], ["Ge", 0.3778, 0.375, 0.1343], ["Si", 0.1223, 0.625, 0.1343], ["Ge", 0.3778, 0.875, 0.1343], ["Si", 0.6223, 0.125, 0.1343], ["Ge", 0.8778, 0.375, 0.1343], ["Si", 0.6223, 0.625, 0.1343], ["Ge", 0.8778, 0.875, 0.1343], ["Si", 0.0046, 0.0025, 0.0903], ["Ge", 0.2469, 0.2501, 0.09], ["Si", 0.0039, 0.5022, 0.0901], ["Ge", 0.249, 0.7469, 0.0873], ["Si", 0.5043, 0.0024, 0.0903], ["Ge", 0.7499, 0.2462, 0.0882], ["Si", 0.5069, 0.5011, 0.0884], ["Ge", 0.7477, 0.7444, 0.0899], ["Si", 0.1231, 0.3777, 0.0462], ["Ge", 0.3876, 0.1361, 0.0469], ["Si", 0.1197, 0.8791, 0.0452], ["Ge", 0.3895, 0.6273, 0.0417], ["Si", 0.6277, 0.375, 0.0441], ["Ge", 0.8949, 0.1332, 0.044], ["Si", 0.6274, 0.8763, 0.0476], ["Ge", 0.8801, 0.6232, 0.0451], ["Si", 0.9989, 0.2747, 0.9968], ["Ge", 0.264, 0.0021, 0.0047], ["Si", 0.9764, 0.773, 0.0035], ["Ge", 0.2696, 0.4793, 0.0017], ["Si", 0.4869, 0.2762, 0.0003], ["Ge", 0.7782, 0.9821, 0.0071], ["Si", 0.4872, 0.7861, 0.0011], ["Ge", 0.7789, 0.4734, 0.9992], ["O", 0.4811, 0.6382, 0.8068], ["Ti", 0.6124, 0.1256, 0.5247], ["O", 0.3159, 0.2756, 0.905], ["O", 0.7737, 0.7607, 0.4987], ["Ti", 0.3804, 0.0346, 0.6316], ["O", 0.7187, 0.6538, 0.7805], ["Ti", 0.2053, 0.1629, 0.9205], ["Ti", 0.9768, 0.4793, 0.7175], ["Ti", 0.9655, 0.598, 0.5492], ["O", 0.7697, 0.9853, 0.7517], ["O", 0.1488, 0.7619, 0.7971], ["O", 0.1935, 0.1999, 0.6891], ["O", 0.0297, 0.479, 0.664], ["O", 0.4863, 0.427, 0.5623], ["Ti", 0.762, 0.5474, 0.8237], ["O", 0.9577, 0.0034, 0.5702], ["B", 0.8387, 0.1683, 0.8601], ["O", 0.9202, 0.5471, 0.8235], ["O", 0.3894, 0.8741, 0.8708], ["B", 0.3135, 0.6963, 0.6275], ["O", 0.4759, 0.1682, 0.6504], ["O", 0.2528, 0.2175, 0.5013], ["O", 0.4282, 0.69, 0.6043], ["O", 0.6025, 0.3472, 0.7214], ["Ti", 0.3339, 0.5662, 0.6961], ["O", 0.5291, 0.2864, 0.8474], ["Ti", 0.1433, 0.6493, 0.9258], ["Ti", 0.5637, 0.7502, 0.7753], ["Ti", 0.6303, 0.4843, 0.6803], ["O", 0.3823, 0.4914, 0.8504], ["O", 0.401, 0.2011, 0.7401], ["Ti", 0.2266, 0.2965, 0.7354], ["Ti", 0.7159, 0.926, 0.685], ["O", 0.5497, 0.4526, 0.9199], ["Ti", 0.4738, 0.2827, 0.6942], ["Ti", 0.1691, 0.2027, 0.6293], ["N", 0.2772, 0.0255, 0.946], ["O", 0.0775, 0.6604, 0.8728], ["O", 0.4383, 0.0533, 0.8048], ["N", 0.2794, 0.7418, 0.5192], ["O", 0.2542, 0.7633, 0.9325], ["O", 0.2062, 0.9942, 0.5426], ["O", 0.0909, 0.1003, 0.4615], ["Ti", 0.1161, 0.4892, 0.6138], ["O", 0.6392, 0.625, 0.639], ["O", 0.238, 0.7686, 0.5943], ["Ti", 0.6518, 0.1375, 0.9212], ["O", 0.0008, 0.0221, 0.7942], ["O", 0.8649, 0.378, 0.4625], ["O", 0.4192, 0.8398, 0.7595], ["Ti", 0.7783, 0.6863, 0.61], ["O", 0.1534, 0.826, 0.7062], ["Ti", 0.94, 0.0426, 0.6407], ["B", 0.6671, 0.0601, 0.7524], ["O", 0.0308, 0.698, 0.9638], ["O", 0.5072, 0.7879, 0.9494], ["Ti", 0.2458, 0.7955, 0.7533], ["O", 0.6262, 0.557, 0.4742], ["O", 0.3601, 0.9866, 0.6871], ["B", 0.4424, 0.523, 0.8131], ["O", 0.4252, 0.9441, 0.586], ["O", 0.4639, 0.2444, 0.5316], ["N", 0.9051, 0.9211, 0.4717], ["Ti", 0.0713, 0.1509, 0.8203], ["O", 0.1757, 0.2321, 0.7866], ["O", 0.6337, 0.764, 0.718], ["O", 0.3336, 0.1709, 0.5916], ["O", 0.9344, 0.2263, 0.8414], ["O", 0.7698, 0.2202, 0.8914], ["O", 0.21, 0.5147, 0.9502], ["Ti", 0.0154, 0.6884, 0.8199], ["O", 0.5491, 0.7426, 0.5344], ["O", 0.6567, 0.1575, 0.7781], ["O", 0.0843, 0.2163, 0.9599], ["N", 0.7292, 0.3869, 0.8006], ["O", 0.5465, 0.3804, 0.6434], ["O", 0.6828, 0.2182, 0.4851], ["Ti", 0.0931, 0.9071, 0.5745], ["O", 0.6917, 0.5576, 0.8761], ["N", 0.7894, 0.5899, 0.5602], ["O", 0.8916, 0.365, 0.9813], ["O", 0.3771, 0.8648, 0.451], ["B", 0.6554, 0.5144, 0.9158], ["O", 0.5793, 0.0208, 0.725], ["O", 0.1267, 0.4226, 0.7373], ["Ti", 0.4048, 0.0201, 0.7474], ["N", 0.4717, 0.0327, 0.5029], ["O", 0.7256, 0.0428, 0.9585], ["O", 0.0183, 0.039, 0.6939], ["Ti", 0.1697, 0.9849, 0.6956], ["O", 0.1427, 0.1098, 0.8704], ["Ti", 0.5062, 0.9569, 0.8431], ["Ti", 0.5757, 0.3037, 0.7909], ["B", 0.8176, 0.3558, 0.7736], ["B", 0.9418, 0.781, 0.645], ["O", 0.7292, 0.537, 0.9505], ["Ti", 0.8582, 0.9554, 0.8037], ["Ti", 0.8013, 0.6713, 0.722], ["O", 0.502, 0.5794, 0.7018], ["O", 0.9032, 0.3368, 0.7479], ["Ti", 0.8505, 0.9085, 0.5354], ["O", 0.8105, 0.0504, 0.8483], ["O", 0.0149, 0.7893, 0.546], ["O", 0.8777, 0.8691, 0.9866], ["O", 0.4381, 0.4148, 0.4852], ["N", 0.7857, 0.0445, 0.6563], ["O", 0.373, 0.8792, 0.0024], ["O", 0.2516, 0.5864, 0.6401], ["Ti", 0.3279, 0.1048, 0.5328], ["O", 0.9007, 0.8041, 0.8206], ["O", 0.3449, 0.3947, 0.7003], ["Ti", 0.4135, 0.7975, 0.5576], ["O", 0.1493, 0.5956, 0.5618], ["O", 0.357, 0.7402, 0.6697], ["O", 0.9875, 0.4608, 0.5779], ["O", 0.5502, 0.2225, 0.9574], ["O", 0.3763, 0.3645, 0.9878], ["O", 0.6177, 0.8627, 0.8135], ["O", 0.2041, 0.3562, 0.6125], ["O", 0.2393, 0.9874, 0.7535], ["Ti", 0.53, 0.7353, 0.6634], ["Ti", 0.438, 0.3728, 0.8855], ["N", 0.7885, 0.5209, 0.6991], ["O", 0.5604, 0.0383, 0.8898], ["Ti", 0.4986, 0.2752, 0.5957], ["O", 0.5833, 0.8795, 0.6491], ["O", 0.2023, 0.0233, 0.6317], ["O", 0.6256, 0.1905, 0.5814], ["O", 0.9581, 0.6308, 0.7425], ["O", 0.994, 0.5582, 0.4925], ["O", 0.7255, 0.0083, 0.5297], ["B", 0.2141, 0.6958, 0.555], ["Ti", 0.6749, 0.6463, 0.5204], ["N", 0.8389, 0.7879, 0.6741], ["Ti", 0.3674, 0.8745, 0.9281], ["O", 0.9486, 0.6753, 0.6202], ["O", 0.0145, 0.1899, 0.6229], ["O", 0.0152, 0.8749, 0.6335], ["B", 0.4617, 0.3687, 0.5254], ["O", 0.2779, 0.6295, 0.7428], ["O", 0.4712, 0.4343, 0.7843], ["O", 0.7752, 0.8252, 0.5819]]}, "structure_after_r2scan": {"lattice_angstrom": [[11.106, 0.0, 0.0], [0.0, 11.106, 0.0], [0.0, 0.0, 31.019]], "sites_fractional": [["Si", 0.0012, 0.9986, 0.4397], ["Ge", 0.203, 0.2103, 0.4452], ["Si", 0.959, 0.4804, 0.448], ["Ge", 0.2671, 0.7513, 0.4571], ["Si", 0.4654, 0.9802, 0.4503], ["Ge", 0.7632, 0.2659, 0.4386], ["Si", 0.5175, 0.4895, 0.4481], ["Ge", 0.8011, 0.8099, 0.4435], ["Si", 0.1103, 0.3765, 0.4069], ["Ge", 0.3696, 0.1216, 0.4031], ["Si", 0.1246, 0.8604, 0.4046], ["Ge", 0.3826, 0.6169, 0.4084], ["Si", 0.6187, 0.3718, 0.3978], ["Ge", 0.8791, 0.123, 0.3971], ["Si", 0.6227, 0.8869, 0.4074], ["Ge", 0.8764, 0.6321, 0.4025], ["Si", 0.0037, 0.2532, 0.3567], ["Ge", 0.2441, 0.9927, 0.3583], ["Si", 0.0049, 0.7461, 0.3573], ["Ge", 0.2466, 0.4978, 0.3615], ["Si", 0.4956, 0.2443, 0.3572], ["Ge", 0.7417, 0.0002, 0.3569], ["Si", 0.5045, 0.75, 0.3617], ["Ge", 0.7457, 0.5045, 0.3572], ["Si", 0.1223, 0.125, 0.3133], ["Ge", 0.3778, 0.375, 0.3133], ["Si", 0.1223, 0.625, 0.3133], ["Ge", 0.3778, 0.875, 0.3133], ["Si", 0.6223, 0.125, 0.3133], ["Ge", 0.8778, 0.375, 0.3133], ["Si", 0.6223, 0.625, 0.3133], ["Ge", 0.8778, 0.875, 0.3133], ["Si", 0.0027, 0.0, 0.2685], ["Ge", 0.2472, 0.25, 0.2685], ["Si", 0.0027, 0.5, 0.2685], ["Ge", 0.2472, 0.75, 0.2685], ["Si", 0.5027, 0.0, 0.2685], ["Ge", 0.7472, 0.25, 0.2685], ["Si", 0.5027, 0.5, 0.2685], ["Ge", 0.7472, 0.75, 0.2685], ["Si", 0.1223, 0.375, 0.2238], ["Ge", 0.3778, 0.125, 0.2238], ["Si", 0.1223, 0.875, 0.2238], ["Ge", 0.3778, 0.625, 0.2238], ["Si", 0.6223, 0.375, 0.2238], ["Ge", 0.8778, 0.125, 0.2238], ["Si", 0.6223, 0.875, 0.2238], ["Ge", 0.8778, 0.625, 0.2238], ["Si", 0.0027, 0.25, 0.179], ["Ge", 0.2472, 0.0, 0.179], ["Si", 0.0027, 0.75, 0.179], ["Ge", 0.2472, 0.5, 0.179], ["Si", 0.5027, 0.25, 0.179], ["Ge", 0.7472, 0.0, 0.179], ["Si", 0.5027, 0.75, 0.179], ["Ge", 0.7472, 0.5, 0.179], ["Si", 0.1223, 0.125, 0.1343], ["Ge", 0.3778, 0.375, 0.1343], ["Si", 0.1223, 0.625, 0.1343], ["Ge", 0.3778, 0.875, 0.1343], ["Si", 0.6223, 0.125, 0.1343], ["Ge", 0.8778, 0.375, 0.1343], ["Si", 0.6223, 0.625, 0.1343], ["Ge", 0.8778, 0.875, 0.1343], ["Si", 0.0042, 0.0014, 0.0901], ["Ge", 0.2477, 0.25, 0.0901], ["Si", 0.0031, 0.5023, 0.09], ["Ge", 0.2492, 0.7466, 0.0875], ["Si", 0.5037, 0.0017, 0.0899], ["Ge", 0.7495, 0.2461, 0.0883], ["Si", 0.5063, 0.5001, 0.088], ["Ge", 0.7475, 0.7445, 0.09], ["Si", 0.1222, 0.3764, 0.0462], ["Ge", 0.3856, 0.1343, 0.0455], ["Si", 0.1175, 0.8754, 0.0446], ["Ge", 0.3866, 0.6252, 0.0408], ["Si", 0.626, 0.3722, 0.0429], ["Ge", 0.892, 0.1311, 0.0436], ["Si", 0.6258, 0.8742, 0.0467], ["Ge", 0.8783, 0.6222, 0.0444], ["Si", 0.9966, 0.2737, 0.9978], ["Ge", 0.2607, 0.998, 0.005], ["Si", 0.9731, 0.7717, 0.0023], ["Ge", 0.2667, 0.4766, 0.0011], ["Si", 0.4838, 0.2749, 0.9985], ["Ge", 0.7758, 0.98, 0.0066], ["Si", 0.4848, 0.7832, 0.0008], ["Ge", 0.7772, 0.4717, 0.9987], ["O", 0.4726, 0.6237, 0.8033], ["Ti", 0.612, 0.122, 0.5239], ["O", 0.311, 0.2686, 0.905], ["O", 0.7745, 0.7575, 0.498], ["Ti", 0.3745, 0.0331, 0.6294], ["O", 0.7138, 0.6453, 0.7803], ["Ti", 0.1993, 0.1581, 0.9215], ["Ti", 0.9744, 0.4713, 0.7179], ["Ti", 0.9658, 0.5951, 0.5478], ["O", 0.7689, 0.9804, 0.753], ["O", 0.1418, 0.7538, 0.7934], ["O", 0.1878, 0.1946, 0.6889], ["O", 0.0322, 0.4769, 0.665], ["O", 0.4914, 0.4261, 0.5615], ["Ti", 0.7552, 0.5394, 0.8238], ["O", 0.9567, 0.0006, 0.5692], ["B", 0.8381, 0.1651, 0.8585], ["O", 0.9132, 0.5397, 0.8236], ["O", 0.3833, 0.8707, 0.871], ["B", 0.3164, 0.6908, 0.626], ["O", 0.4718, 0.1654, 0.6493], ["O", 0.2505, 0.2182, 0.4999], ["O", 0.4311, 0.686, 0.6029], ["O", 0.6006, 0.341, 0.7214], ["Ti", 0.3326, 0.5575, 0.6937], ["O", 0.5278, 0.2817, 0.8497], ["Ti", 0.1374, 0.6439, 0.9251], ["Ti", 0.5585, 0.7382, 0.7742], ["Ti", 0.6291, 0.4766, 0.6807], ["O", 0.3814, 0.4809, 0.8514], ["O", 0.398, 0.1911, 0.7384], ["Ti", 0.2253, 0.2881, 0.7356], ["Ti", 0.7152, 0.9186, 0.6852], ["O", 0.5464, 0.4506, 0.922], ["Ti", 0.4715, 0.2763, 0.6941], ["Ti", 0.1618, 0.2003, 0.6291], ["N", 0.2718, 0.0207, 0.9458], ["O", 0.0799, 0.6527, 0.8702], ["O", 0.4317, 0.0418, 0.8033], ["N", 0.2786, 0.7391, 0.5179], ["O", 0.2491, 0.7567, 0.933], ["O", 0.2074, 0.9916, 0.5417], ["O", 0.0924, 0.098, 0.4598], ["Ti", 0.1133, 0.487, 0.6131], ["O", 0.6399, 0.6177, 0.6385], ["O", 0.2403, 0.7645, 0.5931], ["Ti", 0.6491, 0.1353, 0.9202], ["O", 0.0069, 0.0162, 0.7932], ["O", 0.8622, 0.3776, 0.461], ["O", 0.4152, 0.8281, 0.7558], ["Ti", 0.7786, 0.6805, 0.6093], ["O", 0.1511, 0.8173, 0.7025], ["Ti", 0.9372, 0.0375, 0.6397], ["B", 0.6638, 0.0508, 0.7536], ["O", 0.023, 0.6966, 0.9614], ["O", 0.5032, 0.7818, 0.9488], ["Ti", 0.2411, 0.7861, 0.7502], ["O", 0.6277, 0.5593, 0.4726], ["O", 0.3561, 0.9839, 0.6851], ["B", 0.4356, 0.5093, 0.8127], ["O", 0.4263, 0.941, 0.5859], ["O", 0.4621, 0.2447, 0.5306], ["N", 0.9035, 0.92, 0.4712], ["Ti", 0.0701, 0.1475, 0.8208], ["O", 0.1789, 0.2205, 0.7869], ["O", 0.6344, 0.756, 0.7176], ["O", 0.3323, 0.1694, 0.5902], ["O", 0.9303, 0.2252, 0.8382], ["O", 0.767, 0.2156, 0.8892], ["O", 0.2049, 0.5108, 0.9493], ["Ti", 0.0122, 0.6784, 0.8184], ["O", 0.5472, 0.7445, 0.5319], ["O", 0.6484, 0.1483, 0.7789], ["O", 0.0807, 0.2138, 0.9603], ["N", 0.7223, 0.3803, 0.7995], ["O", 0.5459, 0.3769, 0.6433], ["O", 0.6817, 0.2144, 0.4842], ["Ti", 0.0931, 0.9054, 0.5732], ["O", 0.6804, 0.5522, 0.8751], ["N", 0.7893, 0.5863, 0.5593], ["O", 0.8902, 0.3632, 0.9808], ["O", 0.3756, 0.8671, 0.4498], ["B", 0.6519, 0.5114, 0.916], ["O", 0.5789, 0.0094, 0.7251], ["O", 0.1212, 0.4099, 0.7388], ["Ti", 0.4021, 0.0085, 0.746], ["N", 0.47, 0.0335, 0.5017], ["O", 0.7225, 0.0426, 0.9577], ["O", 0.0151, 0.0317, 0.6929], ["Ti", 0.1665, 0.9776, 0.6939], ["O", 0.1345, 0.1044, 0.8714], ["Ti", 0.5008, 0.949, 0.8433], ["Ti", 0.5705, 0.2943, 0.7926], ["B", 0.81, 0.3463, 0.7725], ["B", 0.9425, 0.7763, 0.6449], ["O", 0.7327, 0.5335, 0.9484], ["Ti", 0.8648, 0.9507, 0.8033], ["Ti", 0.803, 0.6663, 0.7227], ["O", 0.5006, 0.5731, 0.7011], ["O", 0.8947, 0.3271, 0.7464], ["Ti", 0.8494, 0.9052, 0.534], ["O", 0.8154, 0.045, 0.8472], ["O", 0.0151, 0.7872, 0.5449], ["O", 0.8749, 0.868, 0.9852], ["O", 0.4406, 0.4165, 0.4846], ["N", 0.7833, 0.0369, 0.6556], ["O", 0.3715, 0.8776, 1.0], ["O", 0.2552, 0.5798, 0.6375], ["Ti", 0.3265, 0.1066, 0.5308], ["O", 0.8996, 0.7968, 0.8193], ["O", 0.3407, 0.3867, 0.6991], ["Ti", 0.4127, 0.7945, 0.5567], ["O", 0.148, 0.5933, 0.5606], ["O", 0.3576, 0.7342, 0.6684], ["O", 0.9878, 0.4573, 0.5771], ["O", 0.5409, 0.2216, 0.9538], ["O", 0.3739, 0.3635, 0.9855], ["O", 0.6063, 0.8502, 0.8132], ["O", 0.1991, 0.3517, 0.6114], ["O", 0.2361, 0.9751, 0.7512], ["Ti", 0.5308, 0.7274, 0.6627], ["Ti", 0.4363, 0.3661, 0.8884], ["N", 0.7887, 0.5178, 0.6988], ["O", 0.5635, 0.0335, 0.8875], ["Ti", 0.4968, 0.2725, 0.5947], ["O", 0.5881, 0.87, 0.6485], ["O", 0.1966, 0.0216, 0.6296], ["O", 0.6227, 0.1873, 0.5808], ["O", 0.9576, 0.6218, 0.7437], ["O", 0.9924, 0.5551, 0.4914], ["O", 0.7228, 0.0035, 0.5286], ["B", 0.214, 0.6932, 0.5539], ["Ti", 0.6739, 0.6457, 0.5198], ["N", 0.8413, 0.7824, 0.6749], ["Ti", 0.362, 0.8688, 0.929], ["O", 0.9487, 0.6706, 0.6199], ["O", 0.0069, 0.1879, 0.6233], ["O", 0.0128, 0.8715, 0.632], ["B", 0.4637, 0.3692, 0.5245], ["O", 0.2706, 0.6194, 0.7394], ["O", 0.4589, 0.4173, 0.7842], ["O", 0.7738, 0.8184, 0.5806]]}, "definitions": "The barrier for holes is the channel's valence edge less the insulator's, and that for electrons is the insulator's conduction edge less the channel's. By our own rule, the glass's valence edge passes over one filled level for every 20 anions, which in oxides usually puts it 0.2 to 0.7 eV under the highest, and with nitrogen can put it further. Its conduction edge passes over up to as many empty levels that are spread over fewer than ten atoms.", "notes_on_the_results": {"why_null": "Most of this design's stacks have no gap, so charge can cross their interfaces and pin the line-up. The mean barriers are left null, as are those of each stack with no gap."}, "run_times": ["r²SCAN and HSE06 on the channel's crystal in our DFT code (8 atoms): 40 s on 16 vCPUs (AMD EPYC).", "melt, quench and vibrations of the glass with PET-MAD, 6 runs (112 atoms): 1,031 to 2,638 s each on 4 vCPUs (AMD EPYC, Intel Xeon).", "r²SCAN relaxation of the glass in our DFT code, 6 runs (112 atoms): 287 to 1,018 s each on 16 vCPUs (AMD EPYC, Intel Xeon).", "levels of the glass in our DFT code, once with HSE06 and twice with dielectric-dependent PBE0, 6 runs (112 atoms): 287 to 1,979 s each on 16 vCPUs (AMD EPYC, Intel Xeon).", "melt and quench of the insulator on the channel with PET-MAD, 10 runs (230 atoms): 564 to 1,484 s each on 16 vCPUs (AMD EPYC, Intel Xeon).", "r²SCAN relaxation of the stack in our DFT code, 10 runs (230 atoms): 189 to 808 s each on 16 vCPUs (AMD EPYC, Intel Xeon)."]}